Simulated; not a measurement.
{"what": "The passage of one S atom through graphene with a six-atom hole (one ring).", "series": ["Non-metal atoms through graphene with a six-atom hole (one ring) (the atom changes)", "S atoms through openings in graphene (the opening changes)", "S atoms through sheets with a six-atom hole (one ring) (the sheet changes)"], "method": "Plane-wave PAW DFT in VASP 6.6.1, with Gaussian smearing of 0.05 eV, and a correction of the energy for the cell's dipole. Structures, and every value that names no other method, are from r²SCAN+rVV10 on a shifted 2×2 k-mesh, at its own lattice constant. Structures, paths and vibrations are on quicker settings (450 eV, coarser grids and softer datasets), and the values under energies are single points at 500 eV. At each minimum and top the next lower total moment was tried too. So was the next higher, if the free guest and the empty sheet have that much, if moments were opposed, or if the gap for turning a spin was under 1.2 eV. Where a low-lying state had two or more unpaired electrons on separate atoms, one start with those opposed was tried as well. The values of HSE06+D3(BJ), rev-vdW-DF2, RPBE+D3(0) are single points at those structures, from r²SCAN+rVV10's lowest spin state and any of another total within 0.4 eV, and not their own minima or saddles. D3 is added by the library dftd3, with no three-body term. Each value under energies includes the change that r²SCAN+rVV10 gave on a shifted 4×4 k-mesh. The periodic cell is neutral, with one guest, and the sheet free-standing, with no substrate or field. Spin is collinear, with no spin–orbit coupling. Energies are static, with no zero-point or thermal terms, except where they say so.", "search": "The learned potential PET-MAD-S 1.6 proposed the structures: it dropped the atom on up to ten spots of each face (or of one, where they're alike) and put it at 16 random places in the sheet, all within 3.4 Å of the defect's middle. The minima and tops given here were then relaxed in r²SCAN+rVV10, with every atom free and the cell fixed, by our own optimiser. A hop's images were roughly relaxed across it, each with a spring to its proposed place, and its saddle was then converged with no spring. A saddle's order was tested only in the guest's own vibrations. The atom was also dropped into the widest channel in r²SCAN+rVV10 itself, and straight over the potential's best landing if that lay within the sheet and no other drop had reached it. The path is the lowest over all those hops, which may be joined through copies by symmetry. Hops that looked far lower than the highest weren't climbed. No path was tried on which the atom stays behind in place of one of the sheet's, or carries one away, so a lower route may exist.", "lab_check": "This kind missed its only measured barrier: r²SCAN+rVV10 gives 4.2 eV for H through flat graphene, four times the 1.0 eV that one lab infers for it (Sun et al., arXiv:1912.09220), perhaps of another process. H's binding to graphene is within 3% of a value inferred from its lifetime on graphite, and Si's bond in graphene's vacancy within 4% of its imaged length. Six of seven observed sites or moments are right. The exception is H on h-BN, which is seen on B in a thin film, and here rests unbonded. Nothing is checked for the chalcogenides, or for a barrier at a defect.", "known_errors": "The search can miss a lower path or minimum. Two random cases that were searched again, harder and from another seed, gave the same within 1 meV, which is too few to say how often. The cell's size is still untested for atoms. The other functionals are at the main one's lattice constant, so part of their spread is strain. In graphene and h-BN, RPBE gains about 0.8 eV for each Å by which the sheet's bonds lengthen in all, which can be most of a low barrier, and rev-vdW-DF2 a third of that. ", "definitions": "A minimum counts if the guest has pulled none of the sheet's atoms from its place and lies within 4.2 Å of the defect's axis, or else only where no other was found. A landing is the lowest such one that an atom dropped from that side relaxed into, which can lie within the sheet, or any lower one on the paths at over 0.5 Å from the middle on that side, if the way from there has the same top. A barrier is the path's top over that landing, so it leaves out the energy to get away again afterwards. The binding energy is the free atom's and the empty sheet's, less that of the deepest minimum that counts, which needn't lie on the path. A height is over the sheet's middle plane, as that lies about the atom. ", "empty_sheet": {"cell": "C66", "lattice_constant_A": 2.456, "faces_are_alike": true, "widest_straight_channel_radius_to_the_nuclei_A": 2.92, "buckling_A": 0.0, "cell_moment_muB": 0, "largest_opposed_moments_in_the_atoms'_spheres_muB": {"r²SCAN+rVV10": [0.58, -0.58], "HSE06+D3(BJ)": [0.58, -0.58], "rev-vdW-DF2": [0.51, -0.51], "RPBE+D3(0)": [0.52, -0.52]}, "about": "It was relaxed from the lowest form that an earlier search, in our DFT code, had found from starts near the plain cut. One whose atoms have hopped to other sites could be lower.", "largest_move_as_the_opening_relaxed_A": 0.09}, "free_atom_moment_muB": {"r²SCAN+rVV10": 2.0, "HSE06+D3(BJ)": 2.0, "rev-vdW-DF2": 2.0, "RPBE+D3(0)": 2.0}, "outcome": "From above the atom relaxes as far as it does from below, so no barrier was found on the way in. What holds it back is the depth of its minimum. In r²SCAN+rVV10 the opening holds the atom 6.7 eV more tightly than the perfect sheet's face does, so getting away costs more than passing.", "energies": {"barrier_from_above_eV": {"r²SCAN+rVV10": 0.0}, "binding_energy_eV": {"r²SCAN+rVV10": 7.32, "HSE06+D3(BJ)": 7.55, "rev-vdW-DF2": 7.71, "RPBE+D3(0)": 7.37}, "deepest_minimum_over_an_adatom_on_the_perfect_sheet_eV": {"r²SCAN+rVV10": -6.75, "HSE06+D3(BJ)": -7.01, "rev-vdW-DF2": -6.87, "RPBE+D3(0)": -6.76}}, "agreement": {"binding_energy": "The 4 functionals span 0.39 eV (5% of r²SCAN+rVV10's value), and agree on the sign."}, "landing_from_above": {"height_A": 0.0, "nearest_neighbours_A": {"C": [1.78, 1.78]}, "moment_in_the_guest's_paw_sphere_muB": 0.0, "guest_bader_charge_e": 0.24, "largest_move_of_a_sheet_atom_A": 0.17, "cell_moment_muB": 0, "largest_opposed_moments_in_the_atoms'_spheres_muB": {"r²SCAN+rVV10": [0.57, -0.57], "HSE06+D3(BJ)": [0.57, -0.57], "rev-vdW-DF2": [0.51, -0.51], "RPBE+D3(0)": [0.52, -0.52]}}, "held_in_the_widest_channel": {"about": "In r²SCAN+rVV10 on the quicker settings, with the atom held at the height at which that is narrowest, and all else roughly relaxed on a spring. It needn't be a minimum or a saddle.", "over_the_free_atom_eV": -3.4}, "structures": {"about": "Cartesian positions in Å, from r²SCAN+rVV10, of the guest and then of 24 of the sheet's atoms about its way.", "cell": [[14.737, 0.0, 0.0], [-7.368, 12.762, 0.0], [0.0, 0.0, 14.0]], "empty": ["C -1.22 3.55 0.00", "C 0.00 2.92 0.00", "C 2.46 -2.83 0.00", "C 3.69 -3.55 0.00", "C 2.53 -1.46 0.00", "C 2.53 1.46 0.00", "C 3.68 0.71 0.00", "C 1.22 3.55 0.00", "C 2.46 2.83 0.00", "C 3.68 -0.71 0.00", "C -3.69 -3.55 0.00", "C -4.92 -1.42 0.00", "C -4.92 1.42 0.00", "C -3.68 0.71 0.00", "C -1.23 -4.97 0.00", "C -2.46 -2.83 0.00", "C -1.22 -3.55 0.00", "C -3.68 -0.71 0.00", "C -2.53 -1.46 0.00", "C -2.53 1.46 0.00", "C -2.46 2.83 0.00", "C 1.23 -4.97 0.00", "C 0.00 -2.92 0.00", "C 1.22 -3.55 0.00"], "landing_from_above": ["S -0.64 -1.12 0.00", "C -1.23 3.57 0.00", "C -0.02 2.93 0.00", "C 2.41 -2.79 0.00", "C 3.66 -3.52 0.00", "C 2.54 -1.43 0.00", "C 2.54 1.45 0.01", "C 3.71 0.72 0.00", "C 1.21 3.54 0.00", "C 2.45 2.82 0.00", "C 3.71 -0.70 0.00", "C -3.72 -3.59 0.00", "C -4.85 -1.43 0.00", "C -4.88 1.41 0.00", "C -3.63 0.69 0.00", "C -1.25 -5.01 0.00", "C -2.49 -2.91 0.00", "C -1.28 -3.61 0.00", "C -3.58 -0.74 0.00", "C -2.38 -1.52 0.00", "C -2.51 1.49 0.00", "C -2.46 2.86 0.00", "C 1.18 -4.91 0.00", "C -0.13 -2.82 0.00", "C 1.15 -3.47 0.00"]}, "run_times": ["r²SCAN+rVV10 relaxations of the perfect sheet's unit in VASP, at eight lattice constants (2 atoms): 292 s on 8 vCPUs (AMD EPYC).", "r²SCAN+rVV10 relaxation in VASP, with any trials of other spin states, 6 runs (66 to 67 atoms): 2,184 to 15,117 s each on 16 vCPUs (AMD EPYC).", "a search for resting places and paths, by the learned potential PET-MAD-S 1.6 (67 atoms): 128 s on 8 vCPUs (AMD EPYC).", "r²SCAN+rVV10 relaxation of one image across its path, in VASP (67 atoms): 2,994 s on 16 vCPUs (Intel Xeon).", "single points in VASP, with any trials of other spin states, by r²SCAN+rVV10, rev-vdW-DF2, RPBE+D3(0), 2 runs (66 to 67 atoms): 5,862 to 6,444 s each on 16 vCPUs (AMD EPYC).", "single points in VASP, with any trials of other spin states, by r²SCAN+rVV10, HSE06+D3(BJ), 2 runs (66 to 67 atoms): 2,584 to 3,078 s each on 32 vCPUs (AMD EPYC).", "single points in VASP, with any trials of other spin states, by r²SCAN+rVV10, rev-vdW-DF2, RPBE+D3(0) (1 atoms): 603 s on 8 vCPUs (AMD EPYC).", "single points in VASP, with any trials of other spin states, by r²SCAN+rVV10, HSE06+D3(BJ) (1 atoms): 312 s on 8 vCPUs (AMD EPYC).", "single points in VASP, with any trials of other spin states, by r²SCAN+rVV10 (1 atoms): 139 s on 8 vCPUs (AMD EPYC)."]}